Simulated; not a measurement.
{"formula": "LiMoO2(PO4)", "space_group": "P2_1/c", "property": "lattice thermal conductivity", "of": {"temperature_K": 300}, "method": {"name": "the phonons' Boltzmann equation with three-phonon, four-phonon and isotope scattering, and wave-like tunnelling between branches, on forces from r²SCAN", "program": "The DFT code, phono3py 4.13 and FourPhonon 1.3, with our own scripts for the force constants", "known_error": "In our test of r²SCAN near 300 K on 7 crystals with such strongly damped phonons, it was typically a factor of 1.4 from the measured value, and mostly too low."}, "notes": ["The conductivity is a mean over directions, for the perfect lattice as it is at 0 K, whether or not that survives to this temperature.", "The force constants were fitted to the forces in 70 randomly displaced supercells, with Born charges found by perturbation theory with r²SCAN.", "The strongest bonds set the cubic forces' share, which says little of a loosely held atom.", "The carriers' medians are weighted by the heat that each mode carries, and that of the free path needn't be the product of the other two. These medians follow whichever modes still carry the heat, so more scattering can raise them.", "Branches are counted from the lowest at each wavevector.", "The phonons' mesh has 125 wavevectors, and a listed mode's share of the heat is that of all its equivalent wavevectors together. The modes nearest Γ also stand for the longer waves that the mesh misses, so their shares, and those of the lowest frequencies, depend on the mesh. The four-phonon rates are sampled at random, so the lifetime and share of a mode that is scattered mostly that way can be far off.", "Tunnelling between branches is in the conductivity, and is left out of the shares of the heat and of the medians.", "An element's sites are numbered in the order in which the structure lists them.", "Wavevectors q are in the reciprocal axes of the conventional cell.", "The remaining notes are on the crystal's structure and ground state.", "In a wide-gap oxide of Ti, V, Nb, Ta, Mo or W, the gap in r²SCAN is typically 0 to 15% below the measured edge of absorption, by our tests."], "caution": "Some of these results are doubtful; see the notes after them.", "structure": {"cell": {"a": 6.343, "b": 7.617, "c": 9.323, "beta": 94.7}, "sites": [["Li", "4e", 0.0489, 0.1747, 0.4591], ["Mo", "4e", 0.2379, 0.0339, 0.8037], ["P", "4e", 0.253, 0.047, 0.1645], ["O", "4e", 0.0717, 0.5882, 0.6569], ["O", "4e", 0.159, 0.0048, 0.6231], ["O", "4e", 0.2256, 0.1801, 0.2837], ["O", "4e", 0.2279, 0.6695, 0.3738], ["O", "4e", 0.2648, 0.1404, 0.0202], ["O", "4e", 0.4602, 0.5595, 0.7007]], "relaxed_in": "r²SCAN", "starting_structure": "a measured one from the Crystallography Open Database"}, "values": {"conductivity_W_per_m_K": 1.4, "conductivity_by_axis_W_per_m_K": {"a": 1.8, "b": 1.2, "c": 1.4}, "isotopically_pure_conductivity_W_per_m_K": 1.5, "conductivity_in_100_nm_grains_W_per_m_K": 1.3, "conductivity_by_axis_within_one_100_nm_grain_W_per_m_K": {"a": 1.7, "b": 1.0, "c": 1.3}, "frequency_below_which_heat_is_carried_in_100_nm_grains_cm-1": {"50%": 68, "90%": 260}, "percent_of_heat_by_the_lowest_three_branches_in_100_nm_grains": 63, "lattice_thermal_diffusivity_mm2_per_s": 0.65, "isochoric_heat_capacity_MJ_per_m3_K": 2.23, "heat_carriers": {"median_free_path_nm": 7.7, "median_speed_km_per_s": 2.7, "median_lifetime_ps": 2.7, "percent_of_heat_capacity_that_carries_half_the_heat": 0.7}, "frequency_below_which_heat_is_carried_cm-1": {"50%": 59, "90%": 233}, "percent_of_heat_by_frequency_cm-1": {"0 to 50": 40, "50 to 100": 38, "100 to 150": 7, "150 to 200": 4, "200 to 250": 2, "250 to 300": 2, "300 to 350": 1, "350 to 400": 1, "400 to 450": 1, "over 450": 5}, "percent_of_heat_by_branch": {"1": 21, "2": 28, "3": 19, "4": 5, "5": 3, "6": 2, "7 to 108": 23}, "modes_that_carry_the_most_heat": [{"branch": 2, "at": "q = (0, 1/5, 0)", "equivalent_wavevectors": 2, "frequency_cm-1": 30, "speed_km_per_s": 3.4, "lifetime_ps": 15, "percent_of_heat": 5.1}, {"branch": 3, "at": "q = (1/5, 0, 0)", "equivalent_wavevectors": 2, "frequency_cm-1": 82, "speed_km_per_s": 6.5, "lifetime_ps": 2.8, "percent_of_heat": 4.3}, {"branch": 2, "at": "q = (0, 0, 1/5)", "equivalent_wavevectors": 2, "frequency_cm-1": 25, "speed_km_per_s": 3.3, "lifetime_ps": 16, "percent_of_heat": 3.8}, {"branch": 1, "at": "q = (0, 1/5, 1/5)", "equivalent_wavevectors": 4, "frequency_cm-1": 31, "speed_km_per_s": 2.7, "lifetime_ps": 10, "percent_of_heat": 3.5}, {"branch": 3, "at": "q = (1/5, 0, −1/5)", "equivalent_wavevectors": 2, "frequency_cm-1": 80, "speed_km_per_s": 5.9, "lifetime_ps": 3.2, "percent_of_heat": 3.3}, {"branch": 2, "at": "q = (1/5, 0, 0)", "equivalent_wavevectors": 2, "frequency_cm-1": 30, "speed_km_per_s": 2.7, "lifetime_ps": 12, "percent_of_heat": 3.2}, {"branch": 3, "at": "q = (0, 1/5, 0)", "equivalent_wavevectors": 2, "frequency_cm-1": 39, "speed_km_per_s": 4.4, "lifetime_ps": 4.8, "percent_of_heat": 2.7}, {"branch": 1, "at": "q = (0, 0, 1/5)", "equivalent_wavevectors": 2, "frequency_cm-1": 20, "speed_km_per_s": 2.7, "lifetime_ps": 16, "percent_of_heat": 2.6}], "heat_capacity_weighted_anharmonic_linewidth_percent_of_frequency": 6.3, "cubic_forces_at_classical_thermal_displacements_percent_of_harmonic": 14, "four_phonon_percent_of_heat_carrying_phonons_scattering": 17, "tunnelling_percent_of_conductivity": 36}, "ground_state": {"method": "r²SCAN", "program": "dft", "energy_above_hull_meV_per_atom": 0, "magnetic_order": "none"}, "notes_on_the_results": {"notes": ["The conductivity would be 14% higher without four-phonon scattering, and unchanged in the relaxation-time approximation.", "Our own correction for the longest sound waves, which phono3py's mesh samples poorly, gives 12% of the conductivity.", "The grains' walls are taken to scatter every phonon. The conductivity in grains includes 0.53 W/(m K) of tunnelling, which was calculated again with the walls' scattering added to the modes' widths. The values by axis within one grain include tunnelling.", "Tunnelling isn't calculated again for the mean values without four-phonon scattering and with one isotope of each element, but is held at 0.53 W/(m K).", "By the fitted force constants, the lowest optical mode at Γ is 59 cm⁻¹, moving the atoms mostly along a, with 51% of its kinetic energy on O (25% on O4 and 10% on O6) and 37% on Mo; and the lowest mode of the waves that double the cell, at q = (0, 0, 1/2), is 44 cm⁻¹, moving the atoms mostly along a, with 43% of its kinetic energy on O (15% on O4) and 42% on Mo. A mode can be low because its atoms are heavy, so these shares needn't show which atom is held most loosely.", "At 300 K its phonons are strongly damped. Heat then also shifts their frequencies, which is left out, and can change the value by a third or more.", "A separate calculation of its harmonic spectrum, by frozen waves, found no imaginary mode at its own wavevectors."]}, "run_times": {"this_property": ["Drawing of randomly displaced supercells: 7 s on 4 vCPUs (AMD EPYC).", "r²SCAN single point, 74 runs: from 6 s (108 atoms, 2 k-points) to 88 s (180 atoms, 6 k-points) on 16 vCPUs, summing to 26 min.", "r²SCAN DFPT permittivity and Born charges with their ground state (36 atoms, 24 k-points, further k-points of its own for the field's response): 25 s on 16 vCPUs (AMD EPYC).", "phono3py and FourPhonon, phonon Boltzmann transport with three-phonon scattering and randomly sampled four-phonon processes, after a fit of force constants to given forces (36 atoms, 125 three-phonon q-points): 9.5 min on 16 vCPUs (Intel Xeon).", "Together these used 9.5 vCPU-hours."]}}